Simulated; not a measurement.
{"formula": "Y4MgZn3", "space_group": "Pmmm", "property": "surface energy and work function", "of": {"face": "(0 1 0)", "terminations": ["Y2Zn2, with Y2MgZn at 2.56 Å beneath it as cut", "Y2MgZn, with Y2Zn2 at 2.56 Å beneath it as cut"]}, "method": {"name": "r²SCAN on a slab", "program": "dft", "known_error": "In our r²SCAN tests, work functions were 0.2 eV too low on average and up to 0.7 (37 faces of 16 crystals), and five elements' mean surface energies within 21% of measurement; compounds' are untested."}, "notes": ["The surface stress is rough: in our test on one face of a metal, it went from 0.8 to 1.9 N/m with the mesh and the thickness.", "The cut breaks 16.2 Y–Zn (3.14 to 3.15 Å), 5.4 Y–Mg (3.14 Å) and 5.4 Y–Y (3.53 Å) bonds per nm², for the two new faces together.", "The slab's two sides differ, so its energy and stress are their means, and any pair of numbers is in the order of the terminations.", "The slab is bare and stoichiometric. A learned potential (PET-OMat) chose its cut and starting positions, from which r²SCAN relaxed it, with its middle held. A reconstruction may have been missed, and no other thickness was tried."], "values": {"mean_surface_energy_J_per_m2": 1.06, "work_function_eV": [3.44, 3.66], "mean_tensile_surface_stress_averaged_over_directions_N_per_m": 0.9, "outer_atoms_move_out_from_slab_middle_A": [{"Y": {"least": -0.12, "greatest": 0.19}, "Zn": -0.23}, {"Y": -0.13, "Mg": 0.42, "Zn": -0.34}]}, "structure": {"cell": {"a": 3.631, "b": 5.124, "c": 10.224}, "sites": [["Y", "1a", 0, 0, 0], ["Y", "1c", 0, 0, 0.5], ["Y", "2r", 0, 0.5, 0.2627], ["Mg", "1f", 0.5, 0.5, 0], ["Zn", "1h", 0.5, 0.5, 0.5], ["Zn", "2s", 0.5, 0, 0.2418]], "relaxed_in": "r²SCAN", "starting_structure": "a calculated one from the Alexandria database", "slab": {"atoms": 24, "thickness_A": 15.4, "surface_cell": {"a": 3.63, "b": 10.22, "gamma": 90.0}}}, "ground_state": {"method": "r²SCAN", "program": "dft", "energy_above_hull_meV_per_atom": 16, "magnetic_order": "none"}, "run_times": {"this_property": ["The learned potential PET-OMat, first guess at the structure, which DFT may not use (8 atoms): 7 s on 4 vCPUs (AMD EPYC).", "The learned potential PET-OMat, screening and relaxations of candidate slabs, 3 runs (at most 112 atoms): from 34 s (1 face) to 2.8 min (12 faces) on 16 vCPUs (AMD EPYC), summing to 4.5 min.", "r²SCAN relaxation in a fixed cell, 5 runs (cell with vacuum): from 36 s (16 atoms, 80 k-points, 4 steps) to 82 s (24 atoms, 40 k-points, 4 steps) on 16 vCPUs (Intel Xeon), summing to 5.4 min.", "r²SCAN single point, 8 runs: from 15 s (8 atoms, 1,170 k-points) to 74 s (24 atoms, 90 k-points, cell with vacuum) on 16 vCPUs (Intel Xeon), summing to 5.3 min.", "Together these used 4.1 vCPU-hours.", "These runs were for 5 cuts of its faces together."]}}